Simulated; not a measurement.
{"formula": "MgZr4Zn", "space_group": "P4/mmm", "property": "electric field gradients and quadrupole couplings", "method": {"name": "r²SCAN", "program": "dft", "known_error": "In our tests on 74 crystals, 83 quadrupole couplings of various elements lay typically 10% from the measured ones, and within 25% four times in five, though small ones can be far off."}, "notes": ["The gradients are for atoms at rest. Vzz is the tensor's principal value of largest size. A coupling is the size of eQVzz/h, for the isotope's tabulated quadrupole moment Q (Stone, IAEA, INDC(NDS)-0833, 2021). A site's number counts its element's sites in the structure's order."], "caution": "Some of these results are doubtful; see the notes after them.", "values": {"sites": {"Mg": {"Vzz_1e21_V_per_m2": -0.94, "asymmetry": 0.0, "isotope": "25Mg", "quadrupole_coupling_size_MHz": 4.52, "highest_NQR_line_MHz": 1.36}, "Zr1": {"Vzz_1e21_V_per_m2": -0.19, "asymmetry": 0.0, "isotope": "91Zr", "quadrupole_coupling_size_MHz": 0.808, "highest_NQR_line_MHz": 0.242}, "Zr2": {"Vzz_1e21_V_per_m2": 0.92, "asymmetry": 0.0, "isotope": "91Zr", "quadrupole_coupling_size_MHz": 3.9, "highest_NQR_line_MHz": 1.17}, "Zn": {"Vzz_1e21_V_per_m2": -0.99, "asymmetry": 0.0, "Vzz_axis": "along c", "isotope": "67Zn", "quadrupole_coupling_size_MHz": 2.93, "highest_NQR_line_MHz": 0.879}}}, "structure": {"cell": {"a": 3.213, "c": 12.7}, "sites": [["Mg", "1a", 0, 0, 0], ["Zr", "2g", 0, 0, 0.3586], ["Zr", "2h", 0.5, 0.5, 0.1866], ["Zn", "1d", 0.5, 0.5, 0.5]], "relaxed_in": "r²SCAN", "starting_structure": "a calculated one from the Alexandria database"}, "ground_state": {"method": "r²SCAN", "program": "dft", "energy_above_hull_meV_per_atom": 24, "magnetic_order": "none"}, "notes_on_the_results": {"notes": ["At Mg, Zr1 and Zr2, a coarser mesh of k-points may change the gradient by up to a quarter, or by 0.04 × 10²¹ V/m² where it is small."]}, "run_times": {"this_property": ["r²SCAN single point with electric field gradients (6 atoms, 3,240 k-points): 9 s on 16 vCPUs (AMD EPYC).", "r²SCAN single point with electric field gradients (6 atoms, 1,452 k-points): 21 s on 4 vCPUs (AMD EPYC).", "Together these used 3.8 vCPU-minutes."]}}